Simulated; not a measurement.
{"formula": "Mn2VGa", "space_group": "Fm-3m", "property": "vacancy", "of": {"defect": "V vacancy", "charge": 0}, "method": {"name": "r²SCAN supercell, relaxed in a fixed cell", "program": "dft", "known_error": "In 25 pure metals the vacancy's energy was 0.3 eV from the measured one on average and up to 1.1 eV off; no alloy or metallic compound was checked, and of magnetic compounds only two oxides, whose O vacancies were 0.3 and 0.9 eV too high."}, "notes": ["It is in a ferrimagnetic supercell of 64 atoms that repeats every 10.5 Å.", "In the compound the chemical potential of V is at most its element's, and wherever it is lower, the vacancy costs less by as much.", "The remaining notes are on the crystal's structure and ground state.", "r²SCAN can give a metal moments that are too large, or that the real one lacks, and can choose the wrong order.", "r²SCAN's large moments on Mn made several metals' volumes over 5% too large in our tests."], "values": {"formation_energy_with_its_atom_put_in_its_element_eV": 1.6, "the_same_with_no_atom_moved_eV": 1.71, "element_as": "bcc V (space group Im-3m)", "change_of_net_moment_muB": 4.5}, "structure": {"cell": {"a": 6.052}, "sites": [["Mn", "8c", 0.25, 0.25, 0.25], ["V", "4a", 0, 0, 0], ["Ga", "4b", 0.5, 0.5, 0.5]], "relaxed_in": "r²SCAN", "starting_structure": "a calculated one from the Materials Project"}, "ground_state": {"method": "r²SCAN", "program": "dft", "energy_above_hull_meV_per_atom": 0, "magnetic_order": "ferrimagnetic"}, "notes_on_the_results": {"notes": ["Relaxing moves the nearest atoms: 8 Mn by 0.07 Å inwards; 6 Ga by 0.05 Å outwards.", "A learned potential (PET-OMat) gave DFT its first guess, and found no other low minimum by pushing the atoms around this vacancy."]}, "run_times": {"this_property": ["The learned potential PET-OMat, relaxations of a supercell with a vacancy (63 atoms, 1 defect position): 30 s on 16 vCPUs (AMD EPYC).", "r²SCAN relaxation in a fixed cell, 2 runs (3×3×3 k-mesh, spin-polarised): 23 s (64 atoms, 4 steps) and 48 s (63 atoms, 5 steps) on 16 vCPUs.", "r²SCAN single point, 2 runs (4 atoms, spin-polarised): 9 s (432 k-points) and 19 s (3,456 k-points) on 4 vCPUs (Intel Xeon).", "r²SCAN single point, 2 runs (63 atoms, spin-polarised): 11 s (3×3×3 k-mesh) and 2.0 min (6×6×6 k-mesh) on 16 vCPUs.", "Together these used 63 vCPU-minutes.", "Its runs, timed or not, include those on the perfect crystal, but not any shared ones behind its element's energy."]}}